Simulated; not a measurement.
{"formula": "CaPdSi", "space_group": "P2_1/c", "property": "dilute substitutional solute", "of": {"solute": "As"}, "method": {"name": "r²SCAN supercell, relaxed in a fixed cell and corrected for its strain", "program": "dft", "known_error": "In pure non-magnetic metals, plain r²SCAN missed 22 measured heats of solution by 0.13 eV on average and up to 0.5, 32 changes of volume by 0.6 Å³ and up to 3.8, with transition metals' the worst, and 18 bindings with a vacancy by 0.07 eV and up to 0.2, and all three heats at saturation were 0.3 to 0.7 eV too high; no compound was checked."}, "notes": ["One atom of As took the place of one of Si or Pd or Ca in a supercell of 48 atoms that repeats every 9.7 Å, and the atoms were relaxed in the fixed cell. Each of three unlike sites was calculated."], "caution": "The crystal's structure or ground state is in some doubt; see the notes after the results.", "values": {"replaces": "Si", "heat_of_solution_from_its_element_eV": -1.18, "chemical_potential_of_the_replaced_atom_for_that_heat_from_its_element_eV": -0.62, "heat_of_solution_at_saturation_eV": 1.26, "change_of_volume_Å3_per_solute_atom": 3.4}, "structure": {"cell": {"a": 5.883, "b": 5.752, "c": 7.767, "beta": 116.54}, "sites": [["Ca", "4e", 0.2038, 0.1284, 0.3845], ["Pd", "4e", 0.3862, 0.6121, 0.3119], ["Si", "4e", 0.2184, 0.6191, 0.5464]], "relaxed_in": "r²SCAN", "starting_structure": "a calculated one from the Materials Project"}, "ground_state": {"method": "r²SCAN", "program": "dft", "energy_above_hull_meV_per_atom": 7, "magnetic_order": "none"}, "notes_on_the_results": {"notes": ["Its heat of solution on Si is −1.18 eV, counted from black As (space group Cmce, not its usual form), so dissolving it gives off heat. That is for the growth of the host that favours the solute most, with a chemical potential, counted from the element at 0 K, of −0.62 eV for Si, in equilibrium with solid Ca₂PdSi₃ (structure by analogy), solid Ca₅Pd₆Si₆ (structure by analogy) and solid Ca₄Pd₄Si₃ from the Materials Project. The heat would be −0.20 eV on Pd and 1.28 eV on Ca, in the growth that favours each. At saturation the heat on Si is 1.26 eV, with chemical potentials, counted from the elements at 0 K, of −2.44 eV for As and −0.62 eV for Si, in equilibrium with solid Ca₂PdSi₃ (structure by analogy), solid Ca₅Pd₆Si₆ (structure by analogy), solid Ca₄Pd₄Si₃ from the Materials Project and solid Ca₃As₂ from our own calculations. That heat depends on how stable solid Ca₂PdSi₃, solid Ca₅Pd₆Si₆ and solid Ca₃As₂ really are, for which only a predicted structure was used. The higher the heat at saturation, the less dissolves.", "With the As on Si, relaxing moves the nearest atoms: 3 Pd by 0.05 to 0.20 Å outwards; 1 Si by 0.29 Å outwards. The As ends 0.15 Å off the site, and as nearest neighbours has 3 Pd at 2.48 to 2.59 Å, 4 Ca at 3.05 Å and 1 Si at 3.09 Å. By the cell's stress and the host's bulk modulus, each atom of As would swell the crystal by 3.4 Å³, or 17% of a mean atom's volume. This state has no moments, and no run started with one on the solute.", "On Pd the As would change the volume by +4.6 Å³, and has 3 Si at 2.42 to 3.01 Å and 1 Ca at 2.93 Å. On Ca it would change the volume by +4.1 Å³, ends 1.28 Å off the site, and has 2 Si at 2.41 to 2.49 Å and 2 Pd at 2.76 Å.", "No site between the atoms was calculated. Each cell was relaxed again after the As had been pushed 0.3 Å off its place, so that no symmetry could hold it. That gained no more than 0.02 eV. A lower form may still have been missed. Zero-point motion and the entropy of vibrations are left out.", "The remaining notes are on the crystal's structure and ground state.", "Learned potentials relaxed some other structures of this formula and put them higher, and DFT didn't calculate them, so one may still be lower."]}, "run_times": {"this_property": ["Choice of a supercell: 4 s on 16 vCPUs (AMD EPYC).", "r²SCAN single point, 9 runs: from 15 s (12 atoms, 576 k-points) to 4.0 min (48 atoms, 144 k-points) on 16 vCPUs, summing to 15 min.", "r²SCAN relaxation in a fixed cell, 9 runs (48 atoms, 18 k-points): from 32 s (5 steps) to 91 s (7 steps) on 16 vCPUs, summing to 8.1 min.", "Together these used 6.1 vCPU-hours.", "Its runs, timed or not, include those on the perfect crystal, but not any shared ones behind its elements' energies and its competing phases."]}}